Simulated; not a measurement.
{"formula": "Ag2FeTeO6", "space_group": "P2_1/c", "property": "band gap", "method": {"name": "HSE06, without phonons or spin–orbit coupling", "program": "dft", "known_error": "In our tests HSE06 and r²SCAN disagreed on which magnets are half-metals, as on Co₂MnSi and Co₂FeSi, and we have no test of one spin's gap against measurement."}, "notes": ["HSE06 exaggerates a metal's splitting of the spins, and can make a half-metal of one that really has no such gap, or no moments.", "The calculation keeps the crystal's symmetry, so it could miss a gap that needs orbitals or charges to order, or atoms to pair.", "The remaining notes are on the crystal's structure and ground state.", "r²SCAN+U can choose the wrong magnetic order, or give one to a crystal that really has none."], "caution": "The crystal's structure or ground state is in some doubt; see the notes after the results.", "values": {"band_gap_eV": 0.0, "gap_of_one_spin_eV": 2.6, "sizes_of_the_largest_moments_within_atomic_spheres_μB": {"Fe": 4.02, "Ag": 0.25, "O": 0.21}}, "structure": {"cell": {"a": 5.475, "b": 5.462, "c": 9.401, "beta": 125.55}, "sites": [["Ag", "4e", 0.2514, 0.0075, 0.7496], ["Fe", "2a", 0, 0, 0], ["Te", "2d", 0.5, 0, 0.5], ["O", "4e", 0.1696, 0.1728, 0.4801], ["O", "4e", 0.2972, 0.0148, 0.253], ["O", "4e", 0.3086, 0.6889, 0.4801]], "relaxed_in": "r²SCAN+U (U = 2.5 eV on Fe)", "starting_structure": "a calculated one from the Alexandria database"}, "ground_state": {"method": "r²SCAN+U", "program": "dft", "energy_above_hull_meV_per_atom": 77, "band_gap_eV": 0.0, "band_gap_with_spin_orbit_eV": 0.0, "magnetic_order": "ferrimagnetic"}, "notes_on_the_results": {"notes": ["The valence and conduction bands overlap, by at least 0.04 eV.", "It is a half-metal in HSE06: the majority spin has a gap of 2.60 eV, with the Fermi level about 0.9 eV above the gap's lower edge.", "In r²SCAN+U it is a half-metal too.", "The remaining notes are on the crystal's structure and ground state.", "In its magnetic order, a distortion strains the crystal by up to 0.2% and shifts atoms by up to 0.03 Å, which is averaged out in the structure that is given.", "The crystal comes out as a metal with its U, which suits insulators: a U favours moments, and an order of charges or orbitals that would open a gap can be missed."]}, "run_times": {"this_property": ["HSE06 single point with band energies, 2 runs (20 atoms, 64 k-points, bands at 4 k-points, spin-polarised): 13 to 17 min each on 16 vCPUs (AMD EPYC).", "PBEsol+U single point, 2 runs (20 atoms, 12 k-points, spin-polarised): 10 to 11 s each on 4 vCPUs (AMD EPYC).", "PBEsol+U search for the lowest filling of the orbitals (20 atoms, 12 k-points, spin-polarised, light settings): 14 s on 4 vCPUs (AMD EPYC).", "Together these used 8.1 vCPU-hours."]}}